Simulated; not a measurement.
{"formula": "Na2PuCdSb2", "space_group": "Pmc2_1", "property": "electric field gradients and quadrupole couplings", "method": {"name": "r²SCAN+rVV10", "program": "dft", "known_error": "In our tests on 74 crystals, none a known magnet or with a U, 83 quadrupole couplings lay typically 10% from the measured ones, but small ones can be far off, and in four salts with nearly degenerate d orbitals Fe's Mössbauer splittings were mostly 1.6 to 3 times too large."}, "notes": ["The gradients are for atoms at rest. Vzz is the tensor's principal value of largest size. A coupling is the size of eQVzz/h, for the isotope's tabulated quadrupole moment Q (Stone, IAEA, INDC(NDS)-0833, 2021). A site's number counts its element's sites in the structure's order.", "Spin–orbit coupling is left out, which can move the gradients at and beside Pu and Sb. In our tests it moved some heavy elements' by next to nothing, and Bi's in Bi₂Se₃ by over half.", "The gradients are those of the magnetic state, whose order, uneven filling of the orbitals or slight distortion can give a site a gradient or an asymmetry that the structure's symmetry forbids. Where it makes a site's atoms differ, the largest is given. An NQR line leaves out the hyperfine field of that order, which would split it.", "The remaining notes are on the crystal's structure and ground state.", "A partly filled 5f shell has several states in r²SCAN, and a calculation can end in one that is up to 0.1 eV per atom above the lowest, with another gap and another ranking of the magnetic orders. In our tests, r²SCAN's volumes for metals with moments on plutonium ran from 6% too small to 10% too large.", "The ground state's moments on plutonium are the spins alone, without the orbital moments that spin–orbit coupling brings. The real moments on plutonium, and their order, may be quite different, and in many such metals they vanish.", "DFT can miss strong correlation in the 5f bands of plutonium, so the real states at the Fermi level may be quite different.", "r²SCAN+rVV10 can give a metal moments that are too large, or that the real one lacks, and can choose the wrong order."], "caution": "Some of these results are doubtful; see the notes after them.", "values": {"sites": {"Na1": {"Vzz_1e21_V_per_m2": -0.57, "asymmetry": 0.55, "isotope": "23Na", "quadrupole_coupling_size_MHz": 1.44, "highest_NQR_line_MHz": 0.756}, "Na2": {"Vzz_1e21_V_per_m2": 0.23, "asymmetry": 0.2, "isotope": "23Na", "quadrupole_coupling_size_MHz": 0.585, "highest_NQR_line_MHz": 0.294}, "Pu": {"Vzz_1e21_V_per_m2": null}, "Cd": {"Vzz_1e21_V_per_m2": 5.7, "asymmetry": 0.84}, "Sb1": {"Vzz_1e21_V_per_m2": -19.7, "asymmetry": 0.36, "Vzz_axis": "at 86° to its shortest bond (to Cd)", "isotope": "121Sb", "quadrupole_coupling_size_MHz": 259, "highest_NQR_line_MHz": 75.9}, "Sb2": {"Vzz_1e21_V_per_m2": 17.2, "asymmetry": 0.79, "Vzz_axis": "at 20° to its shortest bond (to Cd)", "isotope": "121Sb", "quadrupole_coupling_size_MHz": 225, "highest_NQR_line_MHz": 61.7}}}, "structure": {"cell": {"a": 4.684, "b": 9.2, "c": 7.646}, "sites": [["Na", "2a", 0, 0.1654, 0], ["Na", "2b", 0.5, 0.0756, 0.3162], ["Pu", "2a", 0, 0.4505, 0.3682], ["Cd", "2b", 0.5, 0.3149, 0.6999], ["Sb", "2a", 0, 0.1601, 0.5934], ["Sb", "2b", 0.5, 0.3733, 0.0857]], "relaxed_in": "r²SCAN+rVV10", "starting_structure": "a calculated one from the Alexandria database"}, "ground_state": {"method": "r²SCAN+rVV10", "program": "dft", "energy_above_hull_meV_per_atom": 28, "magnetic_order": "ferromagnetic", "kind_of_order_is_decided_in_this_method": false}, "notes_on_the_results": {"notes": ["In 10²¹ V/m², Vzz comes out as −11.1 (asymmetry 0.69) at Pu. That isn't given as a value, since the f shell may be partly filled, and this calculation can't be relied on for which of its orbitals are filled.", "By Löwdin's projections, Sb1's p orbital along the axis of Vzz holds 1.55 electrons, and the two across it 1.43 each on average; Sb2's p orbital along the axis of Vzz holds 1.33 electrons, and the two across it 1.38 each on average. These counts move charge from anions to cations, so they compare only between sites with like neighbours, and to about 0.03 electron. In our tests an imbalance of under 0.2 electron followed the gradient poorly.", "At Na1, Na2 and Cd, a coarser mesh of k-points may change the gradient by up to a quarter, or by 0.04 × 10²¹ V/m² where it is small.", "Where the asymmetry is near 1, Vzz's sign and axis say little.", "The remaining notes are on the crystal's structure and ground state.", "The magnetic order is undecided, since the lowest states are too close to rank with confidence.", "Spin–orbit coupling takes the ground state's density of states at the Fermi level from 0.31 to 0.53 per eV per atom. So large a change may come from a sharp peak, and is then unreliable."]}, "run_times": {"this_property": ["r²SCAN+rVV10 single point with electric field gradients (12 atoms, 540 k-points, spin-polarised): 13 min on 32 vCPUs (Intel Xeon).", "r²SCAN+rVV10 single point with electric field gradients (12 atoms, 280 k-points, spin-polarised): 11 min on 16 vCPUs (Intel Xeon).", "r²SCAN+rVV10 single point (12 atoms, 320 k-points, spin-polarised): 9.3 min on 16 vCPUs (Intel Xeon).", "Together these used 12 vCPU-hours."]}}